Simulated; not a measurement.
{"formula": "SrP8N14", "space_group": "Cmcm", "property": "refractive index and optical absorption", "method": {"name": "r²SCAN by independent particles, moved to HSE06's gap, without excitons, local fields, phonons or spin–orbit coupling", "program": "dft", "known_error": "In our tests on 54 crystals with direct gaps over 1.2 eV, it missed the refractive index measured below the gap by 3% on average, while Abbe numbers were about a quarter too high, and absorption near the edge was often only half the measured."}, "notes": ["The remaining notes are on the crystal's structure and ground state.", "The gap in r²SCAN is typically 20 to 30% too narrow, by our tests."], "values": {"refractive_index_at_long_wavelengths": 1.95, "electronic_permittivity": 3.8, "refractive_index_at_589_nm": 1.98, "refractive_index_at_589_nm_by_polarisation": {"along a": 1.99, "along b": 1.96, "along c": 1.99}, "birefringence_at_long_wavelengths": 0.027, "birefringence_at_589_nm": 0.029, "abbe_number": 48, "onset_of_direct_absorption_at_1_per_μm_eV": 6.1, "onset_above_band_gap_eV": 0.52, "onset_of_direct_absorption_at_10_per_μm_eV": 6.56, "direct_absorption_at_589_nm_per_μm": 0, "efficiency_of_an_ideal_solar_cell_0.5_μm_thick_by_direct_absorption_percent": 0.0}, "structure": {"cell": {"a": 8.62, "b": 5.121, "c": 24.476}, "sites": [["Sr", "4a", 0, 0, 0], ["P", "16h", 0.1658, 0.2185, 0.1889], ["P", "16h", 0.1728, 0.4739, 0.5895], ["N", "8f", 0, 0.1247, 0.1706], ["N", "8f", 0, 0.3811, 0.5759], ["N", "8g", 0.2072, 0.2499, 0.25], ["N", "16h", 0.207, 0.2387, 0.0658], ["N", "16h", 0.2069, 0.4928, 0.6587]], "relaxed_in": "r²SCAN", "starting_structure": "a calculated one from the Open Quantum Materials Database"}, "ground_state": {"method": "r²SCAN", "program": "dft", "energy_above_hull_meV_per_atom": 0, "magnetic_order": "none"}, "notes_on_the_results": {"notes": ["Every transition is moved up by 0.90 eV, which makes the least direct gap 5.58 eV, as in HSE06. That is also its band gap.", "The transition across r²SCAN's least direct gap, at Γ, is forbidden or nearly so: its Kane energy 2|p|²/m is under 0.01 eV. The first transition at that point whose mean Kane energy is 1 eV or more lies 0.69 eV higher.", "Direct absorption that is under 1 per μm, but can still matter in a thick piece, begins at the least direct gap of 5.58 eV.", "Some polarisation reaches 1 per μm at 6.02 eV, and at 6.39 eV all of them do, a spread of 0.37 eV. By axis, it is first reached at 6.02 eV along a, 6.39 eV along b and 6.38 eV along c.", "Up to 13 eV, the mean ε₂, smoothed, has a peak of 6.0 at 9.3 eV.", "The onsets share the error of HSE06's gap. In our tests on crystals other than halides to which it gave 4 to 6 eV, HSE06 missed 14 measured band gaps by 0.4 eV on average, nearly always too narrow, and 28 edges of absorption by as much, either way."]}, "run_times": {"this_property": ["HSE06 single point with band energies (46 atoms, 15 k-points, bands at 6 k-points): 38 s on 16 vCPUs (AMD EPYC).", "r²SCAN single point with independent-particle optics, 2 runs (46 atoms, 36 k-points): 29 s (1 k-point for the optics, 90 empty bands) and 6.1 min (133 empty bands) on 16 vCPUs (AMD EPYC).", "Together these used 1.9 vCPU-hours."]}}